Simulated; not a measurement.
{"formula": "Ca3Ni2Ge4", "space_group": "C2/m", "property": "relaxed structure and formation energy", "method": {"name": "r²SCAN", "program": "dft", "known_error": "On alloys and other crystals with few anions or none in our tests, it missed measured formation enthalpies by 0.05 eV per atom and volumes by 1.5% on average. Its competing phases and elements may have used any of our builds. Put on one zero, their energies agreed within 0.13 meV per atom in nine of ten, but about one magnetic run in fifty ended in another state."}, "notes": ["A learned potential took the relaxation's first steps, and DFT finished it. No distortion of lower symmetry was looked for, except any that an order of spins or orbitals brings, so the crystal may be unstable against one.", "The hull is built from a list of measured and predicted phases of these elements, in the same method. Most of those were relaxed by a learned potential and then loosely by DFT, which in a few left the potential's cell as it was.", "In our tests the cohesive energies of 22 transition metals missed by 0.4 eV per atom on average, and a compound carries its elements' errors in proportion.", "The states at the Fermi level are averaged over about 0.1 eV.", "A label such as Ca1 counts that element's sites, in the structure's order.", "The formation energy is relative to fcc Ca, ferromagnetic fcc Ni and diamond Ge.", "Our list of phases has no other structure of this formula, so none was compared."], "structure": {"cell": {"a": 10.733, "b": 4.202, "c": 8.159, "beta": 106.17}, "sites": [["Ca", "2a", 0, 0, 0], ["Ca", "4i", 0.3856, 0, 0.3101], ["Ni", "4i", 0.3148, 0, 0.6497], ["Ge", "4i", 0.1151, 0, 0.4122], ["Ge", "4i", 0.2829, 0, 0.9227]], "relaxed_in": "r²SCAN", "before_relaxation": {"source": "a calculated one from the Alexandria database", "space_group": "C2/m", "cell": {"a": 10.717, "b": 4.269, "c": 8.202, "beta": 105.86}, "sites": [["Ca", "2a", 0, 0, 0], ["Ca", "4i", 0.3852, 0, 0.3085], ["Ni", "4i", 0.3145, 0, 0.6458], ["Ge", "4i", 0.1109, 0, 0.412], ["Ge", "4i", 0.2811, 0, 0.9208]]}}, "values": {"formation_energy_eV_per_atom": -0.606, "energy_above_hull_meV_per_atom": 40, "cohesive_energy_eV_per_atom": 4.06, "band_gap_eV": 0.0, "states_at_fermi_level_per_eV_per_atom": 0.48, "unenhanced_sommerfeld_coefficient_mJ_per_K2_per_mol_of_atoms": 1.14, "density_g_per_cm3": 4.96, "volume_Å3_per_atom": 19.63, "magnetic_order": "none", "dimensions_of_bonding": 3, "is_polar": false, "nearest_neighbours_Å": {"Ni–Ge": 2.33, "Ca–Ge": 3.04}, "neighbours": {"Ca1": "8 Ge (4 at 3.07, 2 at 3.24 and 2 at 3.27 Å), 4 Ni at 3.66 Å and 4 Ca at 3.75 Å", "Ca2": "8 Ge at 3.04 to 3.24 Å, 4 Ni (1 at 3.07, 2 at 3.09 and 1 at 3.14 Å) and 3 Ca (1 at 3.38 and 2 at 3.75 Å)", "Ni": "4 Ge (2 at 2.33, 1 at 2.35 and 1 at 2.46 Å) and 4 Ca (1 at 3.07, 2 at 3.09 and 1 at 3.14 Å)", "Ge1": "3 Ni (2 at 2.33 and 1 at 2.46 Å), 6 Ca (2 at 3.09, 2 at 3.17 and 2 at 3.24 Å) and 1 Ge at 3.18 Å", "Ge2": "1 Ni at 2.35 Å, 2 Ge at 2.65 Å and 6 Ca at 3.04 to 3.27 Å"}, "shortest_distances_of_other_pairs_Å": {"Ni–Ni": 3.23}, "lowest_mixture_of_other_formulas": [{"formula": "CaNi2Ge2", "space_group": "I4/mmm", "share_of_atoms": 0.556, "formation_energy_eV_per_atom": -0.557, "structure_is_from": "the Materials Project"}, {"formula": "CaGe", "space_group": "Cmcm", "share_of_atoms": 0.444, "formation_energy_eV_per_atom": -0.757, "structure_is_from": "the Materials Project"}], "energy_above_that_mixture_meV_per_atom": 40}, "notes_on_the_results": {"notes": ["No lower state came from starting with parallel or opposed spins."]}, "run_times": {"relaxation_and_ground_state": ["The learned potential PET-OMat, first guess at the structure, which DFT may not use (9 atoms): 14 s on 4 vCPUs (AMD EPYC).", "r²SCAN single point, 5 runs (9 atoms): from 13 s (200 k-points, light settings) to 17 s (240 k-points, light settings) on 4 vCPUs (AMD EPYC), summing to 77 s.", "r²SCAN single point, 9 runs: from 8 s (9 atoms, 200 k-points, spin-polarised, light settings) to 25 s (18 atoms, 120 k-points, spin-polarised, light settings) on 16 vCPUs (AMD EPYC), summing to 1.9 min.", "r²SCAN relaxation (9 atoms, 240 k-points, 7 steps): 14 s on 16 vCPUs (AMD EPYC).", "r²SCAN single point with band energies (9 atoms, 240 k-points, bands at 369 k-points): 15 s on 16 vCPUs (AMD EPYC).", "Together these used 43 vCPU-minutes."]}}